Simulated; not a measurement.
{"formula": "CsCaI2Cl", "space_group": "P4/mmm", "property": "Bader charges", "method": {"name": "r²SCAN+rVV10, with Bader's analysis of the density", "program": "our DFT code", "known_error": "In our tests on over 100 crystals, our DFT code's and VASP's mean charges of an element differed by 0.01 e in the median, and by about 0.3 e at most, in perchlorates, where our DFT code's match a calculation with all the electrons."}, "notes": ["A Bader charge is not an oxidation state: in a salt it's usually smaller, and in an alloy it also counts how the atoms share the space.", "Our own script averages the atoms' charges, and gives any maximum of the density on a bond between two like atoms of a non-metal or metalloid to those atoms.", "The values leave out spin–orbit coupling.", "The remaining notes are on the crystal's structure and ground state.", "The gap of a halide in r²SCAN+rVV10 is typically 25 to 35% too narrow, by our tests.", "With spin–orbit coupling a gap in r²SCAN+rVV10 is usually too narrow, so it needn't be nearer the real one than the gap without."], "values": {"mean_charges_e": {"Cs": 0.86, "Ca": 1.55, "I": -0.78, "Cl": -0.84}, "mean_basin_volumes_Å3": {"Cs": 42.8, "Ca": 13.6, "I": 54.4, "Cl": 37.4}}, "structure": {"cell": {"a": 6.184, "c": 5.299}, "sites": [["Cs", "1a", 0, 0, 0], ["Ca", "1d", 0.5, 0.5, 0.5], ["I", "2e", 0, 0.5, 0.5], ["Cl", "1c", 0.5, 0.5, 0]], "relaxed_in": "r²SCAN+rVV10", "starting_structure": "a calculated one, made by putting other elements into a structure from the Materials Project or the Crystallography Open Database and relaxing it with the learned potential PET-OMat"}, "ground_state": {"method": "r²SCAN+rVV10", "program": "our DFT code", "energy_above_hull_meV_per_atom": 28, "magnetic_order": "none"}, "notes_on_the_results": {"notes": ["The remaining notes are on the crystal's structure and ground state.", "The crystal's relaxation began in space group I4/mcm with 10 atoms in the primitive cell, and ended within 0.03 Å of the higher symmetry of space group P4/mmm."]}, "run_times": {"this_property": ["Our DFT code, r²SCAN+rVV10 single point with Bader charges (5 atoms, 180 k-points): 26 s on 4 vCPUs (Intel Xeon)."]}}